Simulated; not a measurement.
{"formula": "Nb6MnIn", "space_group": "Pm-3", "property": "orbital make-up of the electronic states", "method": {"name": "r²SCAN, with Löwdin's projections of the states", "program": "our DFT code", "known_error": "In our tests on 61 crystals, our DFT code and VASP agreed within 0.05 eV on a centre and 1 point on a share nine times in ten, but another choice of orbitals often changes a share by 10 to 60% of itself, and typically moves a centre by 0.1 eV, or by 0.3 for an early metal's d and 0.7 for a metal's p."}, "notes": ["Our DFT code projects the states on free atoms' orbitals, made orthogonal by Löwdin's method, and our own script averages over energy, so counts and shares are approximate.", "A shell's centre is the mean energy of the middle 80% of its filled states, over all its element's atoms, and its marks are the means around their 10% and 90% points. Its count includes its share of the bonds, so a formally empty shell has one too.", "Energies are from the Fermi level, and states are counted down to −12 eV, or −17 for Nb 4d, In 5s and In 5p. A shell may have gaps between its marks, so its centre is a mean and needn't be a level. Weight in a distant band can pull a mark far out, and the centre too.", "Densities of states are of both spins, and are converged to about 5%, except beside narrow peaks and in dips. Those at the Fermi level are averaged over about 0.1 eV, so beside a steep edge they take in its tail.", "The rest of the states lies in shells that aren't named, such as most elements' outer s, or in no orbital, as between the atoms. Most metals' empty p shells aren't projected on, so their neighbours' counts and shares take in part of that weight.", "These states are calculated without spin–orbit coupling, which would split In 5p.", "The remaining notes are on the crystal's structure and ground state.", "r²SCAN can give a metal moments that are too large, or that the real one lacks, and can choose the wrong order."], "structure": {"cell": {"a": 5.238}, "sites": [["Nb", "6f", 0.2419, 0, 0.5], ["Mn", "1a", 0, 0, 0], ["In", "1b", 0.5, 0.5, 0.5]], "relaxed_in": "r²SCAN", "starting_structure": "a calculated one from the Alexandria database"}, "values": {"filled_shells": {"Nb 4d": {"electrons_per_atom": 4.3, "centre_eV": -1.94, "lower_mark_eV": -3.8, "upper_mark_eV": -0.5}, "Mn 3d": {"electrons_per_atom": 5.5, "centre_eV": -2.8, "lower_mark_eV": -3.7, "upper_mark_eV": -1.0}, "In 5s": {"electrons_per_atom": 1.0, "centre_eV": -6.75, "lower_mark_eV": -7.5, "upper_mark_eV": -3.4}, "In 5p": {"electrons_per_atom": 2.4, "centre_eV": -2.76, "lower_mark_eV": -4.5, "upper_mark_eV": -0.9}}, "states_at_the_fermi_level_per_eV_per_atom": 0.62, "mean_states_per_eV_per_atom_in_ranges_from_the_fermi_level": {"−1.5 to 0 eV": 1.04, "−0.3 to 0 eV": 0.6, "0 to 0.3 eV": 0.91, "0 to 1.5 eV": 0.8}, "shares_at_the_fermi_level_percent": {"Nb 4d": 83, "Mn 3d": 6, "In 5p": 2, "the rest": 8}, "states_at_the_fermi_level_per_eV_per_atom_of_its_element": {"Nb 4d": 0.69, "Mn 3d": 0.29, "In 5s": 0.021, "In 5p": 0.11}}, "ground_state": {"method": "r²SCAN", "program": "our DFT code", "energy_above_hull_meV_per_atom": 9, "magnetic_order": "ferrimagnetic"}, "notes_on_the_results": {"notes": ["Within 1.5 eV of the Fermi level the density of states, per eV and atom and averaged over about 0.1 eV, is highest (1.44) at −1.45 eV. It stays above half of that from −2.58 to −0.28 eV, which reaches beyond those 1.5 eV. Within 1.5 eV of the Fermi level it is lowest (0.49) at +1.25 eV."]}, "run_times": {"this_property": ["Our DFT code, r²SCAN single point with density of states (8 atoms, 7×7×7 k-mesh, 13×13×13 k-mesh for the density of states, spin-polarised): 14 s on 16 vCPUs (AMD EPYC)."]}}